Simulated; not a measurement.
{"formula": "La2SiTe", "space_group": "P6_3/mmc", "property": "electric field gradients and quadrupole couplings", "method": {"name": "r²SCAN+rVV10", "program": "dft", "known_error": "In our tests on 74 crystals, 83 quadrupole couplings of various elements lay typically 10% from the measured ones, and within 25% four times in five, though small ones can be far off."}, "notes": ["The gradients are for atoms at rest. Vzz is the tensor's principal value of largest size. A coupling is the size of eQVzz/h, for the isotope's tabulated quadrupole moment Q (Stone, IAEA, INDC(NDS)-0833, 2021).", "Spin–orbit coupling is left out, which can move the gradients at and beside Te. In our tests it moved some heavy elements' by next to nothing, and Bi's in Bi₂Se₃ by over half."], "caution": "Some of these results are doubtful; see the notes after them.", "structure": {"cell": {"a": 4.455, "c": 15.307}, "sites": [["La", "4f", "1/3", "2/3", 0.6095], ["Si", "2a", 0, 0, 0], ["Te", "2c", "1/3", "2/3", 0.25]], "relaxed_in": "r²SCAN+rVV10", "starting_structure": "a calculated one from the Alexandria database"}, "values": {"sites": {"La": {"Vzz_1e21_V_per_m2": -1.16, "asymmetry": 0.0, "Vzz_axis": "along c", "isotope": "139La", "quadrupole_coupling_size_MHz": 5.78, "highest_NQR_line_MHz": 1.24}, "Si": {"Vzz_1e21_V_per_m2": 0.32, "asymmetry": 0.0}, "Te": {"Vzz_1e21_V_per_m2": 0.9, "asymmetry": 0.0}}}, "ground_state": {"method": "r²SCAN+rVV10", "program": "dft", "energy_above_hull_meV_per_atom": 64, "magnetic_order": "none"}, "notes_on_the_results": {"notes": ["At Si and Te, a coarser mesh of k-points may change the gradient by up to a quarter, or by 0.04 × 10²¹ V/m² where it is small.", "The remaining notes are on the crystal's structure and ground state.", "The ground state's bands, in r²SCAN+rVV10, touch or overlap only slightly, and that functional can close a real gap."]}, "run_times": {"this_property": ["r²SCAN+rVV10 single point with electric field gradients, 2 runs (8 atoms): 9 s (980 k-points) and 14 s (1,944 k-points) on 16 vCPUs (Intel Xeon)."]}}